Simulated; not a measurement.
{"formula": "TiS2", "space_group": "R-3m", "property": "point defect", "of": {"defect": "Ga on Ti's site"}, "method": {"name": "r²SCAN+rVV10 supercell at one k-point, searched from several starting structures in PBEsol, corrected for its size, and set against HSE06's band edges", "program": "VASP 6.6.1, with our DFT code for the band edges and the permittivity, and pydefect 0.10.1 for the correction", "known_error": "Twenty-four acceptors' levels were 0.26 eV from measured ones on average, and mostly too deep; formation energies were 0.5 eV off for Schottky and Frenkel pairs, nearly all in halides, and a like calculation of neutral oxygen vacancies was 0.8 eV off."}, "notes": ["Charges from +1 to −1 were calculated, in a supercell of 48 atoms whose images lie 10.1 Å apart. There, at one mean-value k-point, away from Γ, VASP relaxed eight defect structures with PBEsol, and then, with r²SCAN+rVV10, the best at each charge that the defect held. A relaxation stops, often at its first step in the second functional, once it is predicted to gain under 4 meV more in the first or 8 meV in the second, and that gain is counted. One that runs out of steps may have up to 50 meV left. The size correction (after Kumagai and Oba) uses a static permittivity of 6 to 130 by axis.", "Only the nearest neighbours are listed, so longer bonds may be left out."], "caution": "Some of these results are doubtful; see the notes after them.", "structure": {"cell": {"a": 3.41, "c": 18.91}, "sites": [["Ti", "3a", 0, 0, 0], ["S", "6c", 0, 0, 0.4076]], "relaxed_in": "r²SCAN+rVV10", "starting_structure": "a calculated one from the Materials Project"}, "values": {"host_band_gap_eV": 0.66, "stable_charges": [0, -1], "further_charges_may_be_stable": true, "transition_levels": [{"charges": "0/-1", "above_valence_band_eV": null, "below_conduction_band_eV": null}], "formation_energy_with_fermi_level_at_valence_band_top_eV": {"+1": 1.68, "0": null, "-1": 1.53}, "formation_energy_with_fermi_level_in_mid_gap_eV": 1.2, "growth_for_these_energies": {"favours_the_defect": "most", "chemical_potentials_from_elements_at_0_K_eV": {"Ga": -1.77, "Ti": -4.11}, "in_equilibrium_with": ["solid TiS₃ from the Materials Project", "solid Ga₂S₃ from the Materials Project"]}}, "ground_state": {"method": "r²SCAN+rVV10", "program": "our DFT code", "energy_above_hull_meV_per_atom": 27, "magnetic_order": "none"}, "notes_on_the_results": {"notes": ["Aligned by the mean electrostatic potential, HSE06's valence-band top lies 0.19 eV below r²SCAN+rVV10's, and its conduction-band bottom 0.31 eV above r²SCAN+rVV10's, whose gap is 0.16 eV with the supercell's settings. Unless it is said below, a deep level stays put while those edges move, so its depth changes by that edge's shift.", "The level (0/−1) isn't settled: at a charge of 0, not every starting structure settled in the search for a distortion that traps its hole. It isn't known whether the defect can turn positive.", "At a charge of −1, it has 6 S at 2.40 to 2.46 Å, where Ti had 6 S at 2.42 Å.", "At a charge of +1 it or the atoms near it can rearrange, but the best such structure that was found misses being stable by 0.15 eV where it comes nearest: it has 4 S at 2.24 to 2.31 Å, where Ti had 6 S at 2.42 Å (of which 2 S are now 3.12 to 3.32 Å away), and lies 0.9 Å off the site, and one S atom has moved 1.3 Å towards the defect's site.", "These further numbers aren't settled. With a calculated band mass of 0.26 free-electron masses, a hydrogen-like model would bind the hole at a charge of 0 by under 0.01 eV.", "These numbers aren't settled, and are only for information. With the Fermi level at the valence-band top, the formation energy came out at 1.53 eV or less at a charge of 0. A bound isn't a run's energy, but that of the next charge with a weakly bound carrier added.", "The remaining notes are on the crystal's structure and ground state.", "The crystal's relaxation moved far from the starting structure.", "The crystal lies 27 meV per atom above another structure of this formula, one from the Materials Project in space group P-3m1.", "In r²SCAN+rVV10, a gap as narrow as this crystal's is often half the real one, or less."]}, "run_times": {"this_property": ["Our DFT code, r²SCAN single point, 2 runs (3 atoms): 5 s (196 k-points) and 6 s (722 k-points) on 4 vCPUs (AMD EPYC).", "Our DFT code, r²SCAN single point with band energies, 3 runs (3 atoms, 432 k-points): from 5 s (bands at 8 k-points) to 7 s (bands at 214 k-points) on 4 vCPUs (AMD EPYC), summing to 17 s.", "Our DFT code, HSE06 single point with band energies (3 atoms, 256 k-points, bands at 1 k-point): 15 s on 16 vCPUs (AMD EPYC).", "Our DFT code, HSE06 single point (3 atoms, 256 k-points): 9 s on 16 vCPUs (AMD EPYC).", "Our DFT code, r²SCAN DFPT Γ-point phonons, permittivity and Born charges with their ground state (3 atoms, 722 k-points, 3,136-point k-mesh for the density and further k-points of its own for the field's response): 26 s on 16 vCPUs (AMD EPYC).", "pydefect, finite-size charge corrections, 7 runs: 3 to 4 s each on 4 vCPUs (AMD EPYC), summing to 26 s.", "Its runs, timed or not, include those on the perfect crystal, and any on an element, but not those behind its hull of competing phases."]}}